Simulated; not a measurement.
{"formula": "CsTe4", "space_group": "P2_1/c", "property": "electric field gradients and quadrupole couplings", "method": {"name": "r²SCAN+rVV10", "program": "dft", "known_error": "In our tests on 74 crystals, 83 quadrupole couplings of various elements lay typically 10% from the measured ones, and within 25% four times in five, though small ones can be far off."}, "notes": ["The gradients are for atoms at rest. Vzz is the tensor's principal value of largest size. A coupling is the size of eQVzz/h, for the isotope's tabulated quadrupole moment Q (Stone, IAEA, INDC(NDS)-0833, 2021). A site's number counts its element's sites in the structure's order.", "Spin–orbit coupling is left out, which can move the gradients at and beside Te. In our tests it moved some heavy elements' by next to nothing, and Bi's in Bi₂Se₃ by over half.", "The remaining notes are on the crystal's structure and ground state.", "Without spin–orbit coupling, a narrow gap in r²SCAN+rVV10 of a compound of Sb, Te, Hg or Tl can be too wide as well as too narrow."], "values": {"sites": {"Cs": {"Vzz_1e21_V_per_m2": 2.05, "asymmetry": 0.63, "Vzz_axis": "at 52° to its shortest bond (to Te)", "isotope": "133Cs", "quadrupole_coupling_size_MHz": 0.17, "highest_NQR_line_MHz": 0.035}, "Te1": {"Vzz_1e21_V_per_m2": -67.3, "asymmetry": 0.74}, "Te2": {"Vzz_1e21_V_per_m2": 55.3, "asymmetry": 0.6}, "Te3": {"Vzz_1e21_V_per_m2": -86.4, "asymmetry": 0.13}, "Te4": {"Vzz_1e21_V_per_m2": -73.9, "asymmetry": 0.47}}}, "structure": {"cell": {"a": 7.907, "b": 7.283, "c": 14.117, "beta": 94.49}, "sites": [["Cs", "4e", 0.1423, 0.1214, 0.3486], ["Te", "4e", 0.1226, 0.6133, 0.4644], ["Te", "4e", 0.3427, 0.5168, 0.2117], ["Te", "4e", 0.3779, 0.559, 0.6248], ["Te", "4e", 0.4581, 0.1936, 0.567]], "relaxed_in": "r²SCAN+rVV10", "starting_structure": "a calculated one from the Materials Project"}, "ground_state": {"method": "r²SCAN+rVV10", "program": "dft", "energy_above_hull_meV_per_atom": 0, "magnetic_order": "none"}, "run_times": {"this_property": ["r²SCAN+rVV10 single point with electric field gradients (20 atoms, 60 k-points): 25 s on 16 vCPUs (AMD EPYC)."]}}